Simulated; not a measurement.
{"material": "amorphous Ta₈₄Sc₁₀Mg₆ oxide", "family": "amorphous high-κ oxides", "design": {"base": "Ta", "second": "Sc", "second_percent": 10, "third": "Mg", "third_percent": 6, "fourth": null, "fourth_percent": 0, "nitrogen": 0}, "nominal_atomic_percent": {"Mg": 1.81, "O": 69.79, "Sc": 3.02, "Ta": 25.38}, "method": "One cell of this glass, which learned potentials quenched from the melt and DFT then relaxed. One cell's values scatter about the glass's. Springs kept the hot anions from pairing. So fast a quench leaves more disorder than a real glass has, and the composition may really crystallise or unmix. VASP then calculated the cells in r²SCAN+rVV10 at one k-point, without spin. A cell counts as relaxed if no force is over 0.15 eV/Å. A learned potential proposes how the ions follow a strain or a field, and directions in which it slides are pinned. That can leave one cell's modulus a fifth too high. The moduli are Voigt's averages, an upper bound. Neighbours are counted within 1.32 times the cation's usual distance to its three nearest anions, and their means are over the cations. The mean bond length averages each kind of bond's median. The formation energy is from the elements' crystals and molecules, whose runs had their own cutoff and k-meshes, with no correction. The electrons' responses are plain r²SCAN's. The spectrum is of independent electrons on a finer mesh, with the empty bands raised by HSE06's shift. Tauc's line is fitted where α is 30,000 to 200,000 per cm, and no gap is given where it ends well below the cells' lowest transitions. The index is at 633 nm, from ε∞ in a finite field, with that spectrum's dispersion.", "check_against_measurements": {"summary": "Against measurements on dense films and bulk glasses of oxides and oxynitrides, this method's mean error, and its root-mean-square error in a change, were: density 1% low and 5% (45 cases); Young's modulus 18% low and 21% (29 cases); index 1% high and 3% (34 cases); dielectric constant κ 3% low and 37% (76 cases); Tauc gap 13% low and 23% (31 cases, and 1 with no value). Over amorphous materials of all sorts, they were 1% high and 2% for 50 bond lengths, and 1% high and 13% for 53 coordination numbers. No formation energy or thermal conductivity was compared.", "properties": {"density": {"bar": "met", "least_change_taken_as_resolved": "12%"}, "Young's modulus": {"bar": "missed, with an error in a change of 21% (23% among films), against a bar of 11% and 64% for predicting no change", "least_change_taken_as_resolved": "26%"}, "refractive index": {"bar": "missed, with an error in a change of 4.1% among films, against a bar of 3.5% and 19% for predicting no change", "least_change_taken_as_resolved": "7%"}, "dielectric constant κ": {"bar": "missed, with an error in a change of 37% (45% among films), against a bar of 15% and 90% for predicting no change", "least_change_taken_as_resolved": "57%"}, "Tauc gap": {"bar": "missed, with an error in a change of 23%, against a bar of 9% and 39% for predicting no change", "least_change_taken_as_resolved": "26%"}, "mean bond length": {"bar": "missed, with an error in a change of 2.7% among films, against a bar of 2% and 22% for predicting no change", "least_change_taken_as_resolved": "4%"}, "mean coordination number": {"bar": "missed, with an error in a change of 13% (15% among films), against a bar of 10% and 69% for predicting no change", "least_change_taken_as_resolved": "17%"}}}, "atoms_in_the_cell": {"Mg": 2, "O": 69, "Sc": 3, "Ta": 25}, "density_g_per_cm3": 7.578, "youngs_modulus_gpa": 102.861, "mean_coordination": 5.9, "mean_bond_length_angstrom": 2.002, "formation_energy_ev_per_atom": -3.09, "static_dielectric_constant": 17.528, "refractive_index": 2.129, "tauc_gap_ev": 4.624, "bulk_modulus_gpa": 66.871, "shear_modulus_gpa": 41.355, "electronic_dielectric_constant": 4.353, "hse06_gap_between_levels_at_gamma_ev": 4.699, "failures": [], "structure_from_the_learned_potential": {"cubic_cell_side_angstrom": 10.902, "positions_angstrom": {"Mg": [[4.866, 1.927, 1.703], [4.736, 10.593, 7.247]], "O": [[9.923, 7.011, 5.004], [8.379, 8.119, 6.612], [8.054, 5.386, 3.578], [2.297, 3.396, 4.232], [8.628, 0.151, 1.22], [4.895, 4.335, 5.203], [7.06, 3.925, 9.23], [4.743, 2.48, 3.648], [1.247, 3.204, 8.368], [1.132, 2.729, 1.939], [3.139, 2.763, 6.728], [0.815, 8.312, 8.041], [10.656, 9.877, 5.748], [10.798, 6.437, 1.889], [5.814, 1.962, 10.807], [4.638, 8.899, 6.102], [2.227, 1.607, 10.158], [4.003, 6.347, 7.746], [9.19, 5.171, 6.984], [9.424, 10.178, 8.295], [5.964, 2.891, 7.312], [9.905, 1.471, 3.338], [2.114, 8.724, 5.687], [0.124, 5.637, 8.823], [7.537, 9.926, 10.031], [8.046, 6.161, 1.24], [4.038, 3.776, 1.403], [1.699, 4.186, 10.656], [5.432, 5.783, 2.594], [4.332, 6.564, 10.64], [9.7, 3.172, 8.327], [3.573, 10.383, 3.912], [1.473, 5.341, 6.467], [6.549, 6.608, 6.042], [3.402, 6.351, 4.708], [2.721, 0.226, 6.562], [5.123, 1.056, 5.778], [7.396, 1.95, 4.335], [0.642, 0.354, 1.273], [1.65, 6.917, 10.628], [3.981, 9.201, 8.946], [2.358, 9.36, 0.513], [6.756, 8.533, 1.561], [3.344, 0.639, 1.356], [2.578, 5.882, 1.934], [8.088, 1.59, 7.596], [10.28, 1.407, 10.151], [0.464, 0.946, 7.33], [10.625, 8.601, 0.199], [10.165, 3.954, 0.476], [9.352, 9.304, 2.993], [1.544, 0.885, 3.788], [10.89, 3.119, 5.732], [9.144, 7.557, 9.21], [7.741, 7.639, 4.191], [5.007, 10.227, 0.06], [7.486, 4.054, 5.778], [4.137, 4.05, 9.595], [1.92, 10.547, 8.799], [2.92, 8.323, 2.712], [10.417, 4.213, 3.333], [6.559, 9.701, 7.373], [5.475, 8.184, 3.931], [0.765, 9.103, 2.56], [4.227, 1.142, 8.71], [7.737, 9.927, 5.003], [8.15, 3.264, 1.918], [6.506, 7.539, 8.921], [6.427, 0.672, 2.153]], "Sc": [[3.286, 1.419, 4.866], [3.411, 4.992, 6.391], [3.908, 4.562, 3.397]], "Ta": [[1.449, 7.438, 1.547], [7.93, 8.88, 8.469], [8.242, 5.983, 5.419], [2.32, 1.669, 8.038], [9.789, 1.12, 8.383], [0.084, 7.348, 9.43], [9.418, 4.929, 1.883], [9.359, 8.852, 4.824], [4.671, 7.455, 9.031], [7.929, 3.541, 7.62], [6.507, 8.576, 5.641], [10.234, 9.965, 1.416], [2.304, 10.449, 2.52], [0.164, 4.376, 7.262], [3.18, 10.614, 10.331], [3.624, 8.187, 4.521], [3.254, 5.008, 0.286], [5.404, 2.781, 9.246], [0.531, 2.72, 3.917], [5.92, 2.682, 5.275], [0.717, 2.597, 0.203], [6.878, 6.846, 2.593], [1.264, 9.82, 6.912], [8.164, 1.618, 2.678], [6.687, 10.209, 0.794]]}}, "structure_relaxed_by_dft": {"cubic_cell_side_angstrom": 10.839, "positions_angstrom": {"Mg": [[4.854, 1.9, 1.731], [4.685, 10.496, 7.22]], "O": [[9.885, 6.977, 4.936], [8.355, 8.082, 6.533], [7.998, 5.376, 3.512], [2.295, 3.426, 4.267], [8.569, 0.25, 1.159], [4.896, 4.323, 5.177], [7.043, 3.861, 9.268], [4.716, 2.436, 3.662], [1.263, 3.203, 8.334], [1.178, 2.773, 1.969], [3.146, 2.719, 6.685], [0.807, 8.214, 7.968], [10.597, 9.883, 5.638], [10.69, 6.408, 1.828], [5.887, 1.728, 10.759], [4.599, 8.805, 6.103], [2.252, 1.594, 10.109], [3.979, 6.245, 7.715], [9.121, 5.174, 6.982], [9.468, 10.054, 8.16], [5.915, 2.907, 7.317], [9.873, 1.457, 3.299], [2.063, 8.664, 5.648], [0.097, 5.57, 8.837], [7.54, 9.963, 9.901], [7.975, 6.131, 1.159], [4.052, 3.726, 1.439], [1.708, 4.139, 10.602], [5.377, 5.806, 2.548], [4.314, 6.516, 10.574], [9.663, 3.13, 8.263], [3.562, 10.315, 3.932], [1.461, 5.354, 6.446], [6.506, 6.599, 5.984], [3.382, 6.294, 4.682], [2.713, 0.188, 6.561], [5.121, 1.015, 5.784], [7.396, 1.94, 4.376], [0.689, 0.429, 1.24], [1.645, 6.886, 10.555], [3.868, 9.137, 8.844], [2.315, 9.265, 0.525], [6.759, 8.559, 1.494], [3.366, 0.602, 1.348], [2.563, 5.851, 1.935], [7.998, 1.575, 7.61], [10.229, 1.342, 10.084], [0.467, 0.986, 7.243], [10.544, 8.617, 0.149], [10.092, 3.862, 0.48], [9.25, 9.285, 2.895], [1.55, 0.908, 3.786], [10.798, 3.144, 5.708], [9.054, 7.491, 9.177], [7.701, 7.617, 4.136], [4.946, 10.05, 0.01], [7.444, 4.048, 5.764], [4.165, 3.923, 9.616], [1.812, 10.49, 8.773], [2.866, 8.289, 2.722], [10.34, 4.212, 3.306], [6.529, 9.673, 7.312], [5.435, 8.189, 3.876], [0.726, 9.097, 2.524], [4.216, 1.084, 8.674], [7.711, 9.917, 4.941], [8.04, 3.24, 1.914], [6.457, 7.515, 8.84], [6.375, 0.633, 2.214]], "Sc": [[3.279, 1.396, 4.874], [3.377, 4.907, 6.353], [3.886, 4.556, 3.394]], "Ta": [[1.424, 7.404, 1.536], [7.902, 8.828, 8.398], [8.195, 5.962, 5.374], [2.297, 1.651, 8.014], [9.725, 1.079, 8.32], [0.069, 7.305, 9.389], [9.311, 4.894, 1.85], [9.323, 8.82, 4.737], [4.622, 7.406, 8.961], [7.889, 3.549, 7.626], [6.477, 8.569, 5.574], [10.164, 9.986, 1.362], [2.296, 10.388, 2.524], [0.157, 4.384, 7.25], [3.13, 10.523, 10.269], [3.59, 8.133, 4.525], [3.26, 4.956, 0.309], [5.431, 2.666, 9.24], [0.534, 2.734, 3.913], [5.894, 2.653, 5.275], [0.718, 2.543, 0.245], [6.831, 6.864, 2.523], [1.207, 9.765, 6.88], [8.109, 1.595, 2.688], [6.634, 10.244, 0.722]]}}, "run_times": ["melt and quench on the learned potential PET-MAD-S 1.6 (with VASP's single points, to correct its pressure), 6 runs (97 to 99 atoms): 4,675 to 6,058 s each on 4 vCPUs (Intel Xeon).", "r²SCAN+rVV10 relaxation in VASP, 6 runs (97 to 99 atoms): 393 to 3,714 s each on 16 vCPUs (AMD EPYC, Intel Xeon).", "r²SCAN response to a field in VASP, 4 runs (97 to 99 atoms): 1,212 to 2,740 s each on 16 vCPUs (AMD EPYC, Intel Xeon).", "r²SCAN+rVV10 force constants in VASP, 4 runs (97 to 99 atoms): 459 to 1,140 s each on 16 vCPUs (AMD EPYC).", "r²SCAN+rVV10 elastic constants in VASP, 6 runs (97 to 99 atoms): 741 to 1,025 s each on 16 vCPUs (AMD EPYC).", "HSE06 levels in VASP, 4 runs (97 to 99 atoms): 146 to 373 s each on 16 vCPUs (AMD EPYC, Intel Xeon).", "r²SCAN optical spectrum in VASP, 4 runs (97 to 99 atoms): 588 to 703 s each on 16 vCPUs (AMD EPYC, Intel Xeon).", "r²SCAN response to a field in VASP (again, by damped steps, as the Born charges had missed their sum rule) (97 atoms): 2,419 s on 16 vCPUs (AMD EPYC)."]}